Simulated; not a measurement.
{"step": "CH2* + O* → CH* + OH*", "face": "Mo(321)", "about": "Part of a network of reactions for the thermal atomic layer deposition of Mo on itself. The slab was cut from the crystal at rev-vdW-DF2's lattice (a = 3.149 Å), and is 8.2 Å thick, with its lowest 45% of atoms held. It has narrow (110) terraces, between close-packed steps. In rev-vdW-DF2's tests of this slab with Cl, CO and an adatom, a finer k-mesh than the energies' moved an energy of adsorption by up to 0.02 eV (0.9%), a wider cell (where the site was the same) by 0.010 eV (0.5%), and more held layers by 0.007 eV (0.4%), where the percentages are of those energies' mean size.", "method": "Plane-wave PAW DFT in our DFT code. rev-vdW-DF2 made the structures and vibrations, from starts that learned potentials proposed, and r²SCAN+rVV10, optB88-vdW and RPBE are single points on those structures. optB88-vdW is close kin to rev-vdW-DF2, so their agreement shows little, and RPBE has no dispersion, so it binds large fragments too weakly. A star marks what is adsorbed. Each fragment is alone in its cell on a clean face, where a film that grows is crowded and rough. Energies are electronic, with no zero-point energy unless they say so. The slab is Mo66, with its lowest 30 atoms held, in a cell of 1.11 nm² by 25 Å, with a dipole correction. Its k-mesh is 2×2 shifted for structures and 3×3 for energies, which are extrapolated from a Gaussian smearing of 0.2 eV. Each energy had a search for lower electronic states. rev-vdW-DF2's also tested for a magnet, and the other methods have spin only where it found one. Wavenumbers are with the slab held still, so by the reduced mass the stretch of a bond to one of its atoms is too low, by up to about half where that atom is much the lighter. Reactants and products are each at their lowest found, and apart, from runs that aren't among those timed here. Atoms count as bonded within 1.22 times the sum of their covalent radii plus 0.1 Å, and hollows of different stacking aren't told apart.", "search": "The learned potential PET-MAD began 18 scans and 40 guesses with the bonds half made, and refined the lowest, which it also tried at 24 other places. Another learned potential climbed from 32 copies of the lowest tops. DFT tried 3 of the lowest paths, and a lower one may exist. Moves between sites and conformers are taken to be faster than the step. One calculator jumped between all these structures, which is the likely cause of any warning on its trajectory's energy.", "known_errors": ["Against 15 barriers of small molecules on Ru, Rh, Ir and NiAl, derived from measurements (three are those of functionals that match molecular beams, one of them RPBE), the mean absolute error was 0.41 eV (46% of the mean size) in rev-vdW-DF2, 0.50 (55%) in r²SCAN+rVV10, 0.35 (39%) in optB88-vdW and 0.16 (18%) in RPBE. On average rev-vdW-DF2 put the 7 from the gas 0.56 eV (77%) too low, the 5 splittings on the surface 0.29 eV (31%) too low and the 3 recombinations 0.28 eV (22%) too high. In rev-vdW-DF2, 29 differences between them of over 0.2 eV (0.87 on average) were 58% off, and 86% had the right sign. So rev-vdW-DF2 missed our pass mark (0.2 eV and 25%, with differences under 50% off and 85% right in sign). RPBE met it. Trends between faces are barely tested. No measured case had a halogen, a precursor or a large ligand, or was on Mo or a silicide.", "A random 162 steps were searched again on PET-MAD alone, about three times as hard and from another seed. In rev-vdW-DF2 its top was over 0.1 eV lower (about 14% of a typical barrier) in 24, and that much higher in 11. Only 10 of the lower ones were converged saddles that lead to the products, and those were at most 0.5 eV lower.", "As a test of the program alone, VASP made r²SCAN+rVV10 single points on the same structures for 1099 steps of smaller fragments without spin. Its barriers differed from our DFT code's by a mean 0.004 eV (0.6% of their mean size), and by at most 0.03."], "outcome": "The top is a saddle that was converged on DFT's forces, with a negative curvature along its mode. DFT relaxations from its two sides gave the structures before and after it. Those could stop at 0.05 eV/Å, so either may be a shelf and no true minimum.", "top_above_the_reactants_eV": {"rev-vdW-DF2": 0.95, "r²SCAN+rVV10": 1.07, "optB88-vdW": 1.03, "RPBE": 1.01, "range": "0.12 eV, 12% of their mean size (0.12 eV without RPBE)"}, "reaction_energy_eV": {"rev-vdW-DF2": 0.09, "r²SCAN+rVV10": 0.15, "optB88-vdW": 0.11, "RPBE": 0.08, "range": "0.07 eV, 65% of their mean size (0.06 eV without RPBE)", "signs": "agree"}, "rates": {"about": "By transition-state theory, at kT/h over the highest in free energy of the top and the two sides, with no tunnelling, diffusion or count of equivalent paths. Where two fragments meet, a constant is per site, and is to be multiplied by both coverages. The adsorbate's atoms vibrate harmonically on a rigid slab, with imaginary modes and those under 50 cm⁻¹ raised to that, which understates the entropy of what is loosely bound.", "°C": [200, 300, 400], "forward": {"rev-vdW-DF2_zero_point_change_to_the_top_eV": -0.11, "rev-vdW-DF2_prefactor_over_the_top_at_300_°C_per_s": "4.2e+12", "log10_rate_constant_per_s": {"rev-vdW-DF2": [3.6, 5.2, 6.3], "r²SCAN+rVV10": [2.4, 4.2, 5.4], "optB88-vdW": [2.8, 4.5, 5.7], "RPBE": [3.0, 4.7, 5.9], "range": [1.2, 1.0, 0.9], "range_without_RPBE": [1.2, 1.0, 0.9]}}, "backward": {"rev-vdW-DF2_zero_point_change_to_the_top_eV": -0.13, "rev-vdW-DF2_prefactor_over_the_top_at_300_°C_per_s": "2.8e+12", "log10_rate_constant_per_s": {"rev-vdW-DF2": [4.8, 6.1, 7.0], "r²SCAN+rVV10": [4.1, 5.5, 6.6], "optB88-vdW": [4.1, 5.6, 6.6], "RPBE": [4.0, 5.4, 6.5], "range": [0.8, 0.7, 0.5], "range_without_RPBE": [0.7, 0.6, 0.4]}}}, "in_rev-vdW-DF2": {"apart": {"CH2*": "C to 3 Mo; H to 1 Mo", "O*": "O to 3 Mo", "CH*": "C to 4 Mo", "OH*": "O to 2 Mo"}, "along_the_path": {"before": {"eV_against_the_top_on_the_structures_mesh": -0.64, "parting_C1–H2_Å": 1.1, "forming_H2–O4_Å": 2.11, "bonded": "C to 4 Mo; H to 1 Mo; O to 2 Mo"}, "top": {"eV_against_the_top_on_the_structures_mesh": 0.0, "parting_C1–H2_Å": 1.42, "forming_H2–O4_Å": 1.25, "bonded": "C to 4 Mo; H to 1 Mo; O to 2 Mo"}, "after": {"eV_against_the_top_on_the_structures_mesh": -0.76, "parting_C1–H2_Å": 2.85, "forming_H2–O4_Å": 0.97, "bonded": "C to 4 Mo; O to 2 Mo"}}, "at_the_top": {"bonds_to_the_slab_Å": {"C1–Mo(s)": [2.2, 2.21, 2.23, 2.32], "H2–Mo(s)": [2.1], "O4–Mo(s)": [1.93, 2.18]}, "own_bonds_Å": {"C1–H3": 1.13, "H2–O4": 1.25}, "bader_charge_e": -1.71, "bader_charges_e": {"C1": -1.08, "H2": 0.41, "H3": 0.03, "O4": -1.06}, "work_function_eV": {"clean": 4.45, "with_it": 4.62}, "d_band_centre_of_the_bonded_atoms_when_clean_eV": -0.19, "largest_move_of_a_slab_atom_Å": 0.18, "wavenumbers_cm-1": "1461i 236 283 316 445 555 579 605 655 925 1371 2649", "structure_Å": "C1 0.00 0.00 0.22; H2 -1.11 -0.15 1.08; H3 0.65 0.32 1.09; O4 -2.17 -0.67 1.51; Mo(s) -1.32 0.66 -1.42; Mo(s) 0.75 -1.27 -1.46; Mo(s) 1.62 1.19 -0.69; Mo(s) -1.21 -1.97 0.05; Mo(s) -3.41 -0.12 0.15"}}, "run_times": ["a search for a fragment's poses with the learned potential PET-MAD (69 atoms): 82 s on 16 vCPUs (Intel Xeon).", "a search for a step's saddles with the learned potential PET-MAD (70 atoms): 845 s on 16 vCPUs (AMD EPYC).", "rev-vdW-DF2 search for a saddle and its ends in our DFT code, with the learned potential PET-MAD choosing the steps, 2 runs (70 atoms): 737 to 1,254 s each on 16 vCPUs (AMD EPYC, Intel Xeon).", "rev-vdW-DF2 relaxation of a slab in our DFT code (66 atoms): 29 s on 16 vCPUs (AMD EPYC).", "rev-vdW-DF2 single point on a slab in our DFT code, with a search for lower electronic states, 3 runs (66 to 70 atoms): 16 to 323 s each on 16 vCPUs (AMD EPYC).", "r²SCAN+rVV10 single point on a slab in our DFT code, with a search for lower electronic states, 2 runs (66 to 70 atoms): 117 to 162 s each on 16 vCPUs (AMD EPYC).", "optB88-vdW single point on a slab in our DFT code, with a search for lower electronic states, 2 runs (66 to 70 atoms): 36 to 55 s each on 16 vCPUs (AMD EPYC).", "RPBE single point on a slab in our DFT code, with a search for lower electronic states, 2 runs (66 to 70 atoms): 34 to 161 s each on 16 vCPUs (AMD EPYC, Intel Xeon).", "searches for saddles and their ends with a learned potential, and not DFT (70 atoms): 15 s on one shared H100.", "rev-vdW-DF2 force constants of an adsorbate by finite differences in our DFT code (70 atoms): 702 s on 16 vCPUs (Intel Xeon)."]}